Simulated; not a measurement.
{"formula": "Ba3Fe2O5Br2", "space_group": "I2_13", "property": "band gap", "method": {"name": "HSE06, without phonons or spin–orbit coupling", "program": "dft", "known_error": "In our tests on 44 magnetic insulators of 3d metals, HSE06 missed the measured gap, mostly an edge of absorption, by 0.7 eV on average, and was usually too wide."}, "notes": ["Whether the gap is direct is judged in the zone of the magnetic cell, which is twice as large as the crystal's primitive cell and folds its bands.", "Excitations within a partly filled d shell can absorb light far below this gap.", "The remaining notes are on the crystal's structure and ground state.", "r²SCAN+U can choose the wrong magnetic order, or give one to a crystal that really has none."], "structure": {"cell": {"a": 10.095}, "sites": [["Ba", "12b", 0.4039, 0, 0.25], ["Fe", "8a", 0.095, 0.095, 0.095], ["O", "8a", 0.4896, 0.4896, 0.4896], ["O", "12b", 0.1367, 0, 0.25], ["Br", "8a", 0.3087, 0.3087, 0.3087]], "relaxed_in": "r²SCAN+U (U = 2.5 eV on Fe)", "starting_structure": "a measured one from the Crystallography Open Database"}, "values": {"band_gap_eV": 4.48, "gap_type": "direct", "least_direct_gap_eV": 4.48, "sizes_of_the_largest_moments_within_atomic_spheres_μB": {"Fe": 3.7, "O": 0.21}}, "ground_state": {"method": "r²SCAN+U", "program": "dft", "energy_above_hull_meV_per_atom": 0, "band_gap_eV": 3.38, "magnetic_order": "antiferromagnetic"}, "run_times": {"this_property": ["HSE06 single point (48 atoms, 2×2×2 k-mesh, spin-polarised): 47 s on 32 vCPUs (AMD EPYC)."]}}